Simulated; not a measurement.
{"capacitor": "A film of tetragonal (P4mm) PbTiO₃ (001), 17 cation planes thick, ending in TiO₂, at the polar bulk's lattice, between Pt(001) electrodes, with Nb in place of all the outermost cations at the top face", "model": "It's a periodic stack at 0 K, which starts as one domain with abrupt, coherent interfaces, though the search may move their outermost anions. One slab of the electrode joins the film's top to the next image's bottom, which shorts the capacitor. The cell's area is 15.0 Å², each plane has 1 of the film's cations, and the electrodes are strained onto it. All but three planes at each face of the film move sideways as one, so in its middle the octahedra can't tilt, nor the film polarise in its plane. Each electrode is centred on the fourfold axis of a simple perovskite's cell, and the stack is held to whatever symmetry it has.", "method": "Plane-wave PAW DFT in VASP 6.6.1 at 520 eV, with 6 irreducible k-points, Gaussian smearing of 0.15 eV and no spin. For each face the learned potential PET-MAD proposed structures, from the registries that keep a simple perovskite's fourfold axis, at one orientation of the electrode. Where it found several low ones, they were ranked by three DFT steps each, in a film of 9 cation planes whose middle was held as in the bulk. The whole stack's atoms and its third cell vector were then relaxed in r²SCAN+rVV10, with PET-MAD proposing the steps. Every other method is a single point on that structure. A barrier is the distance from the Fermi level to the film's band edge, extrapolated to its outermost cations along the straight line of the electrostatic potential at its middle's atoms, whose slope is the field. In a polar (001) fluorite that line is fitted with a tail from each face, which falls to 31% a plane, so its field is the one that the middle would have without the faces' distortions. r²SCAN+rVV10's edges are those of a crystal that repeats the film's middle, on a Γ-centred mesh and without spin–orbit coupling. Each other method's edges are those, moved by its difference from r²SCAN+rVV10 in the bulk. r²SCAN+rVV10, PBEsol, LDA and RPBE, whose gaps are too small, are each self-consistent in the whole stack, as is TASK, whose gap is wider. The values with HSE06's edges keep r²SCAN+rVV10's potential and Fermi level in the stack. HSE06's shift of the bulk's edges is calculated with the PAW file Pb_d, and everything else with Pb_d_GW. The polarisation is the Berry phase of the crystal that repeats the middle, and the displacement field adds the electrons' response to the film's field, by PBEsol's optical permittivity. A layer's offset is null where it lacks a fifth or more of the bulk's anions. A contact is a pair within 1.2 times the sum of its covalent radii, and isn't a bond where anions lie between two metals.", "known_errors": "These ideal interfaces miss our marks against measured ones, which are rough, oxidised and full of defects. Our 52 barriers with HSE06's edges are a mean of 0.6 eV (28%) off, counting three that we couldn't calculate as wholly wrong, and their changes between electrodes 0.47 eV (94%), with 71% of signs right. In GaN the Fermi level always came out too near the valence band, by up to 1.2 eV. In our own tests, HSE06 in the whole stack differed from its edges alone by a mean of 0.15 eV, and by up to 0.7 (25%). An electrode twice as thick moved two stacks' barriers by up to 0.07 eV (3%), and Quantum ESPRESSO matched VASP's PBEsol barriers to a mean of 0.01 eV (under 1%). The barriers' changes on switching also miss our mark. Eight are a mean of 0.7 eV (130%) from measured ones, which is worse than guessing no change. SrRuO₃'s screening length on BaTiO₃ is 2.1 and 3.4 times two measured ones. An electrode twice as thick moved two stacks' changes by 0.05 eV (14 and 10%). The four built-in voltages that we checked against measurements were a mean of 1.3 V (about 190%) off, and two had the wrong sign. These energies have no measured values to be checked against. Faces of nearly the same energy can have very different barriers, and the search can miss a lower one. Between HfO₂, Hf₀.₅Zr₀.₅O₂ and ZrO₂ on one electrode, beyond the usual shift between those films, 30% of the barriers differed by over 0.25 eV (14% of their mean), and the worst by 2.5 eV, which can reverse the change on switching. So such a difference may come from the face that was found, and not from the film or electrode.", "numerical_checks": {"polarised_upwards": "The relaxation took 7 DFT points, and left a largest force of 0.029 eV/Å. A single point with spin ended with no moment over 0.05 µB. A finer k-mesh moves PBEsol's barriers by up to 0.032 eV (1.9% of its gap), and the voltage across the film from -0.171 to -0.191 V (by 11%).", "polarised_downwards": "The relaxation took 8 DFT points, and left a largest force of 0.024 eV/Å. A single point with spin ended with no moment over 0.05 µB. A finer k-mesh moves PBEsol's barriers by up to 0.032 eV (1.9% of its gap), and the voltage across the film from -0.102 to -0.061 V (by 40%)."}, "doubts": ["Some of these results are doubtful; see the notes after them."], "the_film's_bulk": {"lattice": "stress-free", "atoms_in_its_cell": 5, "that_cell's_r²SCAN+rVV10_edges_A": [3.879, 3.879, 4.179], "angles_deg": [90.0, 90.0, 90.0], "gaps_eV": {"r²SCAN+rVV10": 2.04, "PBEsol": 1.7, "LDA": 1.64, "RPBE": 1.78, "TASK": 2.55, "HSE06": 2.94}, "the_polar_phase's_r²SCAN+rVV10_polarisation_across_the_film_uC_per_cm2": 91.8, "its_PBEsol_optical_permittivity": 6.77}, "the_electrodes": {"crystal": "fcc Pt", "face": "Pt(001)", "r²SCAN+rVV10_bulk_a_b_c_A": [3.935, 3.935, 3.935], "principal_strains_to_fit_the_film_percent": [-1.4, -1.4], "atomic_planes": 5, "atoms_in_its_first_plane": {"Pt": 2}}, "on_switching": {"about": "Each electrode keeps one registry in both polarities, but its bonding can change. The effective screening length is ε₀ times the barrier's change over the displacement field's, and is negative where that bonding outweighs the imperfect screening.", "the_bottom_electrode": {"electron_barrier_with_the_polarisation_pointing_away_less_towards_it_eV": {"r²SCAN+rVV10": 0.34, "PBEsol": 0.34, "LDA": 0.34, "RPBE": 0.34, "TASK": 0.42, "the_methods_agree_in_sign": "yes", "PBEsol_on_a_finer_k-mesh": 0.38}, "r²SCAN+rVV10_effective_screening_length_A": 0.016}, "the_top_electrode": {"electron_barrier_with_the_polarisation_pointing_away_less_towards_it_eV": {"r²SCAN+rVV10": -0.38, "PBEsol": -0.27, "LDA": -0.25, "RPBE": -0.29, "TASK": -0.42, "the_methods_agree_in_sign": "yes", "PBEsol_on_a_finer_k-mesh": -0.25}, "r²SCAN+rVV10_effective_screening_length_A": -0.018}, "built-in_voltage_as_the_top's_electron_barrier_less_the_bottom's_interpolated_to_no_displacement_field_V": {"r²SCAN+rVV10": -0.16, "PBEsol": -0.14, "LDA": -0.14, "RPBE": -0.14, "TASK": -0.18, "the_methods_agree_in_sign": "yes"}, "mean_of_the_two_electron_barriers_upwards_less_downwards_eV": {"r²SCAN+rVV10": 0.36, "PBEsol": 0.3, "LDA": 0.29, "RPBE": 0.31, "TASK": 0.42, "the_methods_agree_in_sign": "yes"}, "energy_polarised_upwards_less_downwards_J_per_m2": {"r²SCAN+rVV10": -0.67, "PBEsol": -0.53, "LDA": -0.46, "RPBE": -0.7, "the_methods_agree_in_sign": "yes", "PBEsol_on_a_finer_k-mesh": -0.5}, "r²SCAN+rVV10_voltage_on_the_top_electrode_that_would_make_both_equally_stable_to_first_order_V": 0.36}, "what_the_change_does": {"about": "These are against the same capacitor with no change. The changed face was searched afresh, so they include any change in its reconstruction or registry, which can outweigh a small change's own effect.", "without_the_change": "It stays polar, with 93% of the bulk's polarisation across its middle.", "polarised_upwards": {"outcome": "It stays polar, with 98% of the bulk's polarisation across its middle.", "shift_of_the_top's_electron_barrier_eV": {"r²SCAN+rVV10": 0.44, "PBEsol": 0.39, "LDA": 0.37, "RPBE": 0.4, "TASK": 0.48, "the_methods_agree_in_sign": "yes"}}, "polarised_downwards": {"outcome": "It stays polar, with 103% of the bulk's polarisation across its middle.", "shift_of_the_top's_electron_barrier_eV": {"r²SCAN+rVV10": -0.43, "PBEsol": -0.36, "LDA": -0.36, "RPBE": -0.37, "TASK": -0.5, "the_methods_agree_in_sign": "yes"}}}, "polarised_upwards": {"outcome": "It stays polar, with 98% of the bulk's polarisation across its middle.", "between_the_outermost_cation_planes_A": 33.73, "barriers_at_the_bottom_and_top_eV": {"HSE06's edges on r²SCAN+rVV10's line-up": {"for_electrons": [1.44, 1.3], "for_holes": [1.5, 1.64]}, "r²SCAN+rVV10": {"for_electrons": [0.91, 0.77], "for_holes": [1.13, 1.27]}, "PBEsol": {"for_electrons": [0.72, 0.54], "for_holes": [0.98, 1.15]}, "LDA": {"for_electrons": [0.67, 0.48], "for_holes": [0.97, 1.15]}, "RPBE": {"for_electrons": [0.76, 0.6], "for_holes": [1.02, 1.18]}, "TASK": {"for_electrons": [1.15, 0.96], "for_holes": [1.4, 1.59]}, "PBEsol_on_a_finer_k-mesh": {"for_electrons": [0.75, 0.56], "for_holes": [0.95, 1.14]}}, "upward_field_in_the_film_MV_per_cm": {"r²SCAN+rVV10": -0.4, "PBEsol": -0.5, "LDA": -0.6, "RPBE": -0.5, "TASK": -0.5}, "r²SCAN+rVV10_in_the_middle": {"upward_polarisation_of_its_structure_at_no_field_uC_per_cm2": 90.3, "upward_displacement_field_uC_per_cm2": 90.1, "strain_across_the_film_percent": -0.2}, "r²SCAN+rVV10_cation_planes_from_the_bottom": {"height_A": [0.0, 2.21, 4.16, 6.39, 8.32, 10.55, 12.49, 14.72, 16.66, 18.9, 20.83, 23.07, 25.01, 27.25, 29.19, 31.43, 33.73], "cations'_offset_above_their_layer's_anions_A": [0.29, 0.44, 0.34, 0.46, 0.34, 0.46, 0.33, 0.46, 0.34, 0.46, 0.33, 0.46, 0.34, 0.47, 0.34, 0.47, 0.68], "that_offset_in_the_bulk_A": [0.34, 0.47, 0.34, 0.47, 0.34, 0.47, 0.34, 0.47, 0.34, 0.47, 0.34, 0.47, 0.34, 0.47, 0.34, 0.47, 0.34], "states_at_the_Fermi_level_per_eV_and_cation": [0.041, 0.0033, 0.00089, 0.00011, 2.3e-05, 1e-05, 1.7e-06, 9.9e-07, 3.3e-07, 1.5e-06, 7.8e-06, 1.6e-05, 0.0001, 0.00024, 0.0047, 0.0056, 0.14], "cations'_mean_Bader_charge_e": [2.23, 1.43, 2.29, 1.43, 2.29, 1.43, 2.29, 1.43, 2.29, 1.43, 2.29, 1.43, 2.29, 1.43, 2.28, 1.46, 2.39]}, "r²SCAN+rVV10_interfaces": {"bottom": {"outermost_cations_to_the_electrode's_first_plane_A": 2.35, "that_plane's_buckling_A": 0.0, "outermost_non-metals'_heights_beyond_those_cations_A": {"O": [0.29, 0.29]}, "contacts_from_the_film_to_the_electrode": [{"pair": "O–Pt", "per_nm2": 13.3, "shortest_and_mean_A": [2.06, 2.06]}, {"pair": "Ti–Pt", "per_nm2": 26.6, "shortest_and_mean_A": [3.05, 3.05]}], "Bader_charge_of_the_electrode's_nearer_half_e_per_nm2": 1.66, "outermost_non-metals'_mean_Bader_charges_e": {"O": -1.09}, "search": "Of 4 structures relaxed on PET-MAD, no other was distinct and low enough to try in DFT."}, "top": {"outermost_cations_to_the_electrode's_first_plane_A": 2.12, "that_plane's_buckling_A": 0.0, "outermost_non-metals'_heights_beyond_those_cations_A": {"O": [-0.68, -0.68]}, "contacts_from_the_film_to_the_electrode": [{"pair": "Nb–Pt", "per_nm2": 26.6, "shortest_and_mean_A": [2.87, 2.87]}], "Bader_charge_of_the_electrode's_nearer_half_e_per_nm2": -3.82, "outermost_non-metals'_mean_Bader_charges_e": {"O": -1.2}, "search": "PET-MAD relaxed 4 structures, and DFT tried 2. In J/m² over the chosen one, as the mean of both polarities, they had 0.00, 0.20 in r²SCAN+rVV10, roughly, and 0.00, 0.28 on PET-MAD."}}, "r²SCAN+rVV10_structure": {"formula": "Ti8O26Pb8Nb1Pt10", "cell_A": [[3.879, 0.0, 0.0], [0.0, 3.879, 0.0], [0.0, 0.0, 46.322]], "atoms_x_y_z_A": "Pt 0.00 0.00 -4.41; Pt 1.94 1.94 -4.40; Pt 1.94 0.00 -2.35; Pt 0.00 1.94 -2.35; O 1.94 0.00 -0.29; O 0.00 1.94 -0.29; Ti 1.94 1.94 0.00; O 1.94 1.94 1.77; Pb 0.00 0.00 2.21; O 1.94 0.00 3.82; O 0.00 1.94 3.82; Ti 1.94 1.94 4.16; O 1.94 1.94 5.93; Pb 0.00 0.00 6.39; O 1.94 0.00 7.99; O 0.00 1.94 7.99; Ti 1.94 1.94 8.32; O 1.94 1.94 10.09; Pb 0.00 0.00 10.55; O 1.94 0.00 12.15; O 0.00 1.94 12.15; Ti 1.94 1.94 12.49; O 1.94 1.94 14.26; Pb 0.00 0.00 14.72; O 1.94 0.00 16.33; O 0.00 1.94 16.33; Ti 1.94 1.94 16.66; O 1.94 1.94 18.43; Pb 0.00 0.00 18.90; O 1.94 0.00 20.50; O 0.00 1.94 20.50; Ti 1.94 1.94 20.83; O 1.94 1.94 22.60; Pb 0.00 0.00 23.07; O 1.94 0.00 24.67; O 0.00 1.94 24.67; Ti 1.94 1.94 25.01; O 1.94 1.94 26.78; Pb 0.00 0.00 27.25; O 1.94 0.00 28.86; O 0.00 1.94 28.86; Ti 1.94 1.94 29.19; O 1.94 1.94 30.96; Pb 0.00 0.00 31.43; O 1.94 0.00 33.05; O 0.00 1.94 33.05; Nb 1.94 1.94 33.73; Pt 1.94 0.00 35.85; Pt 0.00 1.94 35.85; Pt 1.94 1.94 37.89; Pt 0.00 0.00 37.89; Pt 1.94 0.00 39.91; Pt 0.00 1.94 39.91"}}, "polarised_downwards": {"outcome": "It stays polar, with 103% of the bulk's polarisation across its middle.", "between_the_outermost_cation_planes_A": 33.72, "barriers_at_the_bottom_and_top_eV": {"HSE06's edges on r²SCAN+rVV10's line-up": {"for_electrons": [1.09, 0.91], "for_holes": [1.85, 2.03]}, "r²SCAN+rVV10": {"for_electrons": [0.57, 0.39], "for_holes": [1.48, 1.66]}, "PBEsol": {"for_electrons": [0.38, 0.27], "for_holes": [1.33, 1.43]}, "LDA": {"for_electrons": [0.33, 0.24], "for_holes": [1.31, 1.41]}, "RPBE": {"for_electrons": [0.42, 0.31], "for_holes": [1.37, 1.47]}, "TASK": {"for_electrons": [0.73, 0.55], "for_holes": [1.83, 2.01]}, "PBEsol_on_a_finer_k-mesh": {"for_electrons": [0.37, 0.31], "for_holes": [1.33, 1.39]}}, "upward_field_in_the_film_MV_per_cm": {"r²SCAN+rVV10": -0.5, "PBEsol": -0.3, "LDA": -0.3, "RPBE": -0.3, "TASK": -0.5}, "r²SCAN+rVV10_in_the_middle": {"upward_polarisation_of_its_structure_at_no_field_uC_per_cm2": -94.3, "upward_displacement_field_uC_per_cm2": -94.7, "strain_across_the_film_percent": 0.4}, "r²SCAN+rVV10_cation_planes_from_the_bottom": {"height_A": [0.0, 1.97, 4.19, 6.13, 8.38, 10.32, 12.57, 14.51, 16.77, 18.71, 20.96, 22.9, 25.16, 27.1, 29.36, 31.3, 33.72], "cations'_offset_above_their_layer's_anions_A": [-0.44, -0.45, -0.35, -0.49, -0.35, -0.49, -0.35, -0.49, -0.35, -0.49, -0.35, -0.49, -0.35, -0.49, -0.35, -0.53, -0.08], "that_offset_in_the_bulk_A": [-0.34, -0.47, -0.34, -0.47, -0.34, -0.47, -0.34, -0.47, -0.34, -0.47, -0.34, -0.47, -0.34, -0.47, -0.34, -0.47, -0.34], "states_at_the_Fermi_level_per_eV_and_cation": [0.28, 0.033, 0.022, 0.00092, 0.00038, 3.9e-05, 2.7e-05, 3.1e-06, 1.4e-06, 5.7e-07, 5.2e-06, 6.5e-06, 8.7e-05, 8.9e-05, 0.0035, 0.006, 0.1], "cations'_mean_Bader_charge_e": [2.11, 1.43, 2.28, 1.42, 2.28, 1.42, 2.28, 1.42, 2.28, 1.43, 2.28, 1.42, 2.28, 1.42, 2.28, 1.44, 2.7]}, "r²SCAN+rVV10_interfaces": {"bottom": {"outermost_cations_to_the_electrode's_first_plane_A": 2.08, "that_plane's_buckling_A": 0.0, "outermost_non-metals'_heights_beyond_those_cations_A": {"O": [-0.44, -0.44]}, "contacts_from_the_film_to_the_electrode": [{"pair": "Ti–Pt", "per_nm2": 26.6, "shortest_and_mean_A": [2.84, 2.84]}], "Bader_charge_of_the_electrode's_nearer_half_e_per_nm2": -2.19, "outermost_non-metals'_mean_Bader_charges_e": {"O": -1.19}, "search": "Of 4 structures relaxed on PET-MAD, no other was distinct and low enough to try in DFT."}, "top": {"outermost_cations_to_the_electrode's_first_plane_A": 2.34, "that_plane's_buckling_A": 0.0, "outermost_non-metals'_heights_beyond_those_cations_A": {"O": [0.08, 0.08]}, "contacts_from_the_film_to_the_electrode": [{"pair": "O–Pt", "per_nm2": 13.3, "shortest_and_mean_A": [2.25, 2.25]}, {"pair": "Nb–Pt", "per_nm2": 26.6, "shortest_and_mean_A": [3.04, 3.04]}], "Bader_charge_of_the_electrode's_nearer_half_e_per_nm2": -0.31, "outermost_non-metals'_mean_Bader_charges_e": {"O": -1.16}, "search": "PET-MAD relaxed 4 structures, and DFT tried 2. In J/m² over the chosen one, as the mean of both polarities, they had 0.00, 0.20 in r²SCAN+rVV10, roughly, and 0.00, 0.28 on PET-MAD."}}, "r²SCAN+rVV10_structure": {"formula": "Nb1O26Pb8Ti8Pt10", "cell_A": [[3.879, 0.0, 0.0], [0.0, 3.879, 0.0], [0.0, 0.0, 46.217]], "atoms_x_y_z_A": "Pt 1.94 0.00 -6.12; Pt 0.00 1.94 -6.12; Pt 0.00 0.00 -4.13; Pt 1.94 1.94 -4.10; Pt 1.94 0.00 -2.08; Pt 0.00 1.94 -2.08; Ti 1.94 1.94 0.00; O 1.94 0.00 0.44; O 0.00 1.94 0.44; Pb 0.00 0.00 1.97; O 1.94 1.94 2.42; Ti 1.94 1.94 4.19; O 1.94 0.00 4.54; O 0.00 1.94 4.54; Pb 0.00 0.00 6.13; O 1.94 1.94 6.62; Ti 1.94 1.94 8.38; O 1.94 0.00 8.73; O 0.00 1.94 8.73; Pb 0.00 0.00 10.32; O 1.94 1.94 10.81; Ti 1.94 1.94 12.57; O 1.94 0.00 12.93; O 0.00 1.94 12.93; Pb 0.00 0.00 14.51; O 1.94 1.94 15.00; Ti 1.94 1.94 16.77; O 1.94 0.00 17.12; O 0.00 1.94 17.12; Pb 0.00 0.00 18.71; O 1.94 1.94 19.20; Ti 1.94 1.94 20.96; O 1.94 0.00 21.31; O 0.00 1.94 21.31; Pb 0.00 0.00 22.90; O 1.94 1.94 23.39; Ti 1.94 1.94 25.16; O 1.94 0.00 25.51; O 0.00 1.94 25.51; Pb 0.00 0.00 27.10; O 1.94 1.94 27.59; Ti 1.94 1.94 29.36; O 1.94 0.00 29.71; O 0.00 1.94 29.71; Pb 0.00 0.00 31.30; O 1.94 1.94 31.83; Nb 1.94 1.94 33.72; O 1.94 0.00 33.80; O 0.00 1.94 33.80; Pt 1.94 0.00 36.05; Pt 0.00 1.94 36.05; Pt 1.94 1.94 38.08; Pt 0.00 0.00 38.11"}}, "notes_on_the_results": {"doubts": ["With the film polarised downwards, in PBEsol and LDA a band edge at a face is within 0.3 eV of the Fermi level or past it, which may pin those methods there.", "In the capacitor that it's compared with, in PBEsol, LDA and RPBE a band edge at a face is within 0.3 eV of the Fermi level or past it, which may pin those methods there."]}, "run_times": ["r²SCAN+rVV10 relaxation of the film's bulk crystal in VASP (5 atoms): 538 s on 32 vCPUs (AMD EPYC).", "r²SCAN+rVV10, PBEsol, LDA, RPBE, TASK band edges of the film's bulk crystal in VASP (5 atoms): 48 s on 32 vCPUs (AMD EPYC).", "r²SCAN+rVV10, HSE06 band edges of the film's bulk crystal in VASP (5 atoms): 689 s on 32 vCPUs (AMD EPYC).", "r²SCAN+rVV10 Berry phases and PBEsol optical permittivity of the film's bulk crystal in VASP (5 atoms): 880 s on 32 vCPUs (AMD EPYC).", "r²SCAN+rVV10 relaxation of an electrode's bulk crystal in VASP (4 atoms): 309 s on 16 vCPUs (AMD EPYC).", "search for an interface's structure with the learned potential PET-MAD, 4 runs (28 atoms): 26 to 39 s each on 8 vCPUs (Intel Xeon).", "first relaxation of a capacitor with the learned potential PET-MAD, 5 runs (33 to 53 atoms): 11 to 21 s each on 8 vCPUs (AMD EPYC, Intel Xeon).", "r²SCAN+rVV10 relaxation of a capacitor in VASP, with steps from PET-MAD, 5 runs (33 to 53 atoms): 400 to 1,814 s each on 32 vCPUs (AMD EPYC).", "r²SCAN+rVV10 single point of a capacitor in VASP, with Bader charges by critic2, 3 runs (53 atoms): 343 to 861 s each on 32 vCPUs (AMD EPYC, Intel Xeon).", "PBEsol, LDA, RPBE single points of a capacitor in VASP, 3 runs (53 atoms): 294 to 365 s each on 32 vCPUs (AMD EPYC).", "PBEsol single point of a capacitor in VASP, 3 runs (53 atoms): 262 to 438 s each on 32 vCPUs (AMD EPYC, Intel Xeon).", "r²SCAN+rVV10 single point of a capacitor with spin in VASP, 3 runs (53 atoms): 1,178 to 1,457 s each on 32 vCPUs (AMD EPYC).", "TASK single point of a capacitor in VASP, 3 runs (53 atoms): 368 to 424 s each on 32 vCPUs (AMD EPYC).", "r²SCAN+rVV10 band edges and Berry phase of a crystal that repeats the film's middle in VASP, 3 runs (5 atoms): 92 to 147 s each on 32 vCPUs (AMD EPYC, Intel Xeon)."]}